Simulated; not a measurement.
{"formula": "ZnSeO4", "space_group": "Cmcm", "property": "dielectric response", "method": {"name": "r²SCAN perturbation theory, at 0 K", "program": "dft", "known_error": "In our tests against measurements, in r²SCAN, electronic permittivities of main-group and closed-shell compounds were typically 4% too high (65 crystals), and static ones under 20 were 4% off (85, mostly measured at room temperature)."}, "notes": ["The indices and the reflectance, at normal incidence, hold well below the gap and above the vibrations, and the polarisability is by Clausius and Mossotti's relation. A single permittivity is a mean over directions, and the single index and the reflectance follow from the mean electronic permittivity. The principal indices are listed lowest first, and the birefringence is their spread.", "Tensors have x along a and y in the plane of a and b, and a Born tensor is that of the atom at its site's listed position, with a row for each direction of the field. An element's sites are numbered in the structure's order.", "The listed frequencies are harmonic, at Γ and transverse, with each degenerate set given once. Stability away from Γ wasn't calculated.", "The remaining notes are on the crystal's structure and ground state.", "The gap in r²SCAN is typically 20 to 30% too narrow, by our tests."], "structure": {"cell": {"a": 5.482, "b": 8.143, "c": 6.526}, "sites": [["Zn", "4a", 0, 0, 0], ["Se", "4c", 0, 0.3509, 0.25], ["O", "8f", 0, 0.2437, 0.0391], ["O", "8g", 0.2456, 0.4723, 0.25]], "relaxed_in": "r²SCAN", "starting_structure": "a calculated one from the Open Quantum Materials Database"}, "values": {"static_permittivity": 10.1, "electronic_permittivity": 3.35, "ionic_permittivity": 6.8, "refractive_index": 1.83, "principal_refractive_indices": [1.798, 1.831, 1.858], "birefringence": 0.06, "reflectance_below_the_gap": 0.086, "electronic_polarisability_Å3_per_formula_unit": 7.63, "static_permittivity_tensor": [[15.7, 0, 0], [0, 6.77, 0], [0, 0, 7.93]], "electronic_permittivity_tensor": [[3.45, 0, 0], [0, 3.35, 0], [0, 0, 3.23]], "born_charges_e": [{"site": "Zn", "mean": 2.6, "tensor": [[2.69, 0, 0], [0, 2.65, -0.56], [0, 0.46, 2.47]]}, {"site": "Se", "mean": 3.61, "tensor": [[3.94, 0, 0], [0, 3.61, 0], [0, 0, 3.28]]}, {"site": "O1", "mean": -1.42, "tensor": [[-0.96, 0, 0], [0, -1.79, -0.53], [0, -0.59, -1.49]]}, {"site": "O2", "mean": -1.69, "tensor": [[-2.35, -0.75, 0], [-0.72, -1.34, 0], [0, 0, -1.38]]}], "infrared_active_frequencies_cm-1": [118, 127, 139, 188, 194, 256, 321, 360, 381, 411, 468, 765, 802, 888, 902], "permittivity_that_each_adds": [2.86, 0.84, 0.14, 0.79, 0.41, 0.18, 0.26, 0.13, 0.03, 0.32, 0.21, 0.31, 0.09, 0.1, 0.11], "other_optical_frequencies_cm-1": [89, 121, 146, 166, 184, 190, 257, 324, 345, 376, 387, 395, 412, 497, 750, 792, 875, 926], "highest_polar_longitudinal_frequency_cm-1": 952}, "ground_state": {"method": "r²SCAN", "program": "dft", "energy_above_hull_meV_per_atom": 0, "magnetic_order": "none"}, "notes_on_the_results": {"notes": ["Of the 6.80 that the ions add to the mean permittivity, 2.86 comes from the vibration at 118 cm⁻¹ (kinetic energy 52% O and 44% Zn), 0.84 from that at 127 cm⁻¹ (70% Zn and 21% Se) and 0.79 from that at 188 cm⁻¹ (78% O and 20% Zn). The polar vibrations' mean frequency, weighted by what each adds and taken over inverse squares, is 149 cm⁻¹.", "The lowest optical vibration's kinetic energy is 97% Zn, and the highest one's 78% O and 22% Se.", "The structure's symmetry forbids piezoelectricity."]}, "run_times": {"this_property": ["r²SCAN DFPT Γ-point phonons, permittivity and Born charges with their ground state (12 atoms, 60 k-points, further k-points of its own for the field's response): 23 s on 16 vCPUs (AMD EPYC)."]}}